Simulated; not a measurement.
{"material": "amorphous SiO₂/largely crystalline HfO₂ with an oxide layer of 50% Bi and 50% Ge", "family": "dipole layers between amorphous silica and largely crystalline hafnia", "design": {"dopant": "Ge", "codopant": "Bi", "share": 50}, "added_cations_1e14_per_cm2": {"Bi": 3.63, "Ge": 3.63}, "method": "Learned potentials made this structure. NEP89 quenched the two films, and PET-MAD relaxed them, and then, with every mass set to 25 u, melted the middle of the stack at 5000 K, held it at 3200 K for 4.5 ps, cooled it to 1400 K in 9 ps and then to 100 K, and relaxed it. r²SCAN at 500 eV (PAW, Γ point, dipole correction) then relaxed it for up to 12 steps, towards 0.12 eV/Å. Atoms tagged 0 stayed where the potentials put them, and those tagged 2 moved as one body. The undoped stacks' and crystalline oxides' values were calculated beforehand in the DFT code, with the same PAW files. A threshold shift is the vacuum step of a blank, which is the same stack with a layer of HfO₂, less this stack's.", "check_against_measurements": "This method missed its check: for six elements, differences between mean shifts were 0.32 V off, where 0.25 was allowed and predicting no change gives 0.44. That supports a large change's direction, and not its size. The other quantities are unchecked. No measured shift was compared for Bi. No measured shift was compared for Ge.", "limits": "There is no silicon channel, gate metal or fixed charge, and the layer was put at the interface by hand. The potentials have no explicit long-range electrostatics. PET-MAD's energies favour large dipoles more than r²SCAN's do, so it probably exaggerates differences between layers. The slab's free faces can set its gap. The melt's height is fixed by an assumed volume for each oxide, which the added thickness mostly repeats.", "note": "This is one small glass. Its step scatters from glass to glass by 0.6 to 1.2 V, depending on the layer, so only the mean of many is a prediction. A state's shares are as the DFT code divides it among the atoms, and another division would give other shares.", "zero_of_the_shifts": "The blank only adds HfO₂ to HfO₂, which should shift nothing, yet its vacuum step lies 0.26 ± 0.05 V from that of the stack with no layer, for an unknown cause. So the zero of these shifts is unsure by about that much, and those from the blank were mostly more negative than the measured ones.", "threshold_shift_of_all_cells_V": {"mean": -0.493, "standard_error": 0.067, "cells": 128, "mean_from_the_stack_with_no_layer": -0.228}, "r2SCAN": {"vacuum_step_hafnia_less_silica_eV": -1.328, "slab_gap_eV": 3.564, "highest_filled_state_shares": {"O": 0.81, "Si": 0.0, "Hf": 0.04, "Ge": 0.01, "Bi": 0.15}, "lowest_empty_state_shares": {"O": 0.44, "Si": 0.01, "Hf": 0.05, "Ge": 0.02, "Bi": 0.49}, "threshold_shift_V": -1.058, "largest_force_left_eV_per_angstrom": 0.086, "dopants": {"Bi": {"effective_coordination_number": 4.37, "oxygen_bond_angstrom": 2.22, "share_of_its_oxygens_on_Si": 0.1, "share_of_its_oxygens_on_Hf": 0.75}, "Ge": {"effective_coordination_number": 4.23, "oxygen_bond_angstrom": 1.773, "share_of_its_oxygens_on_Si": 0.19, "share_of_its_oxygens_on_Hf": 0.62}}, "Si_O_Si_bridges": 45, "oxygens_on_one_Si": 6, "O_O_bonds": 0}, "structure_from_the_learned_potentials": {"cell_angstrom": [10.5, 10.5, 30.0], "elements": "O Si Si Si O O O Si O O O Si Si O Si O Si Si Si O Si O O Si O O O Si Si O O O O O Si O O Si O O Si O O O O Si O O Si O O O O Si O Si O O O Si Si O O Si O O O O O O O O Hf O O Hf O O O O Hf O O Hf Hf O Hf O O O Hf O Hf O O O O O Hf O Hf O O O Hf O O Hf O O Hf Hf O O Hf O O O O Hf Hf O O O O Hf O Hf O O Hf O O O Hf O O O Hf O Hf O O Hf O Ge O O O O O Ge O Bi O O Bi Bi Ge O O O O O Ge Bi", "tags": "1110001111100100011011100101100111000101100000110010101100000111001000012121221112122112221111122121211122121111212222112211112222121122222211211111111111111111111111", "positions_angstrom": [[3.444, 3.472, 12.513], [4.281, 4.578, 11.627], [6.705, 6.945, 9.401], [1.159, 3.825, 6.274], [6.919, 7.622, 6.289], [6.469, 1.469, 6.511], [0.455, 4.984, 12.594], [9.943, 4.081, 11.774], [10.033, 0.955, 10.334], [7.902, 0.71, 11.606], [4.422, 1.628, 14.069], [8.874, 3.632, 6.599], [10.361, 4.846, 8.774], [3.306, 0.518, 16.19], [3.841, 4.795, 6.077], [1.033, 4.197, 7.86], [7.846, 0.888, 7.188], [7.145, 1.136, 10.201], [4.299, 10.254, 10.434], [4.77, 3.497, 5.678], [7.169, 4.29, 10.915], [10.325, 4.101, 10.192], [1.799, 8.975, 13.47], [8.081, 8.376, 7.173], [1.217, 0.791, 8.51], [8.409, 4.6, 11.905], [1.856, 8.238, 7.691], [4.132, 1.836, 15.681], [0.591, 10.428, 9.713], [8.982, 2.022, 6.892], [10.392, 9.069, 9.143], [5.872, 4.399, 11.877], [6.183, 7.493, 10.82], [5.58, 7.799, 13.363], [2.26, 1.358, 7.408], [3.602, 4.779, 7.676], [3.718, 9.927, 8.901], [9.464, 1.078, 11.84], [2.317, 4.683, 5.485], [7.161, 2.774, 10.304], [3.47, 1.831, 12.74], [7.567, 8.204, 8.732], [1.594, 2.268, 6.259], [10.159, 4.002, 5.647], [4.715, 6.122, 5.756], [6.066, 3.047, 6.561], [4.038, 6.189, 11.801], [5.814, 0.242, 10.188], [0.318, 7.854, 8.166], [0.245, 6.421, 8.94], [1.549, 10.018, 10.992], [8.157, 9.908, 6.632], [2.028, 1.14, 13.097], [4.162, 3.597, 8.619], [9.848, 2.553, 12.352], [4.948, 7.578, 11.888], [7.372, 3.883, 6.037], [3.384, 2.216, 8.22], [7.768, 0.681, 8.774], [3.17, 9.232, 7.524], [5.41, 7.195, 6.766], [3.989, 4.091, 10.113], [7.281, 5.463, 9.783], [1.314, 10.247, 12.616], [5.585, 6.609, 8.28], [2.811, 0.039, 6.631], [3.838, 1.057, 11.349], [9.612, 7.793, 7.046], [8.996, 4.578, 7.922], [4.389, 8.449, 6.834], [5.712, 3.369, 8.133], [4.149, 8.908, 11.352], [4.177, 0.045, 24.086], [7.648, 9.374, 15.618], [5.65, 0.046, 22.702], [3.121, 0.129, 20.298], [2.885, 8.803, 24.459], [8.17, 7.045, 22.507], [9.742, 0.472, 18.694], [9.492, 1.92, 20.606], [0.33, 5.23, 18.967], [8.173, 3.546, 22.508], [2.082, 8.84, 20.86], [4.177, 3.546, 24.089], [6.761, 5.299, 22.993], [6.987, 8.831, 20.792], [8.276, 7.742, 17.07], [5.644, 7.047, 22.699], [0.078, 1.795, 24.51], [0.078, 8.797, 24.512], [5.489, 2.012, 18.9], [9.458, 5.327, 20.54], [8.187, 3.613, 20.328], [9.527, 6.854, 18.435], [1.613, 5.242, 20.839], [2.924, 0.047, 22.501], [5.325, 8.795, 24.514], [1.597, 6.85, 18.933], [9.429, 3.546, 24.09], [9.532, 8.833, 20.365], [1.511, 5.3, 22.987], [4.162, 1.958, 20.555], [6.958, 5.415, 20.836], [7.415, 1.545, 18.075], [1.514, 1.798, 22.986], [0.393, 7.049, 22.696], [7.718, 6.65, 15.545], [6.764, 1.796, 22.994], [6.983, 7.002, 18.624], [6.983, 1.791, 20.732], [8.583, 0.225, 16.883], [8.385, 7.1, 20.352], [5.649, 3.547, 22.702], [6.508, 3.784, 18.987], [1.514, 8.798, 22.985], [0.398, 0.048, 22.696], [0.076, 5.297, 24.512], [5.323, 5.297, 24.515], [3.241, 3.234, 15.742], [2.816, 3.463, 20.396], [9.427, 7.047, 24.089], [8.175, 0.04, 22.509], [7.601, 9.484, 18.357], [1.684, 1.671, 20.962], [9.124, 3.906, 18.435], [8.268, 0.039, 20.261], [2.922, 3.548, 22.505], [9.432, 0.044, 24.088], [8.136, 5.299, 24.463], [8.138, 1.798, 24.464], [2.86, 6.935, 20.43], [2.882, 5.302, 24.458], [1.046, 3.288, 19.228], [4.052, 5.095, 20.416], [6.763, 8.796, 22.992], [2.918, 7.056, 22.503], [0.397, 3.549, 22.697], [2.886, 1.799, 24.458], [4.174, 7.048, 24.087], [5.326, 1.796, 24.515], [5.671, 8.804, 18.834], [4.734, 7.388, 19.869], [8.136, 8.796, 24.465], [5.539, 5.567, 19.191], [3.313, 9.201, 18.618], [0.417, 1.654, 19.548], [5.176, 8.812, 16.878], [9.816, 9.071, 16.859], [0.11, 6.972, 14.915], [2.584, 6.268, 14.435], [9.039, 1.885, 15.934], [1.685, 7.755, 14.727], [5.36, 2.027, 16.723], [7.806, 3.307, 16.832], [5.142, 0.093, 19.459], [4.515, 5.443, 17.452], [0.636, 8.898, 18.651], [0.941, 4.966, 14.655], [3.225, 4.29, 17.167], [2.192, 8.492, 16.246], [1.718, 0.579, 18.88], [3.689, 3.177, 18.5], [10.195, 10.48, 12.8], [1.588, 4.88, 17.22], [3.542, 9.419, 16.859], [7.616, 8.01, 13.955]]}, "structure_after_r2SCAN": {"cell_angstrom": [10.5, 10.5, 30.0], "elements": "O Si Si Si O O O Si O O O Si Si O Si O Si Si Si O Si O O Si O O O Si Si O O O O O Si O O Si O O Si O O O O Si O O Si O O O O Si O Si O O O Si Si O O Si O O O O O O O O Hf O O Hf O O O O Hf O O Hf Hf O Hf O O O Hf O Hf O O O O O Hf O Hf O O O Hf O O Hf O O Hf Hf O O Hf O O O O Hf Hf O O O O Hf O Hf O O Hf O O O Hf O O O Hf O Hf O O Hf O Ge O O O O O Ge O Bi O O Bi Bi Ge O O O O O Ge Bi", "tags": "1110001111100100011011100101100111000101100000110010101100000111001000012121221112122112221111122121211122121111212222112211112222121122222211211111111111111111111111", "positions_angstrom": [[3.329, 3.521, 12.438], [4.2, 4.629, 11.597], [6.685, 6.965, 9.404], [1.159, 3.825, 6.274], [6.919, 7.622, 6.289], [6.469, 1.469, 6.511], [0.372, 5.063, 12.519], [9.881, 4.101, 11.747], [10.01, 0.977, 10.315], [7.886, 0.746, 11.598], [4.447, 1.627, 13.822], [8.874, 3.632, 6.599], [10.361, 4.846, 8.774], [3.23, 0.565, 15.891], [3.841, 4.795, 6.077], [1.033, 4.197, 7.86], [7.846, 0.888, 7.188], [7.122, 1.155, 10.193], [4.268, 10.297, 10.403], [4.77, 3.497, 5.678], [7.098, 4.306, 10.929], [10.266, 4.09, 10.175], [1.727, 8.958, 13.377], [8.081, 8.376, 7.173], [1.217, 0.791, 8.51], [8.336, 4.568, 11.93], [1.856, 8.238, 7.691], [4.104, 1.86, 15.414], [0.563, 10.441, 9.697], [8.982, 2.022, 6.892], [10.392, 9.069, 9.143], [5.79, 4.465, 11.874], [6.09, 7.539, 10.782], [5.442, 7.801, 13.304], [2.26, 1.358, 7.408], [3.602, 4.779, 7.676], [3.718, 9.927, 8.901], [9.446, 1.11, 11.821], [2.317, 4.683, 5.485], [7.088, 2.794, 10.309], [3.403, 1.878, 12.59], [7.567, 8.204, 8.732], [1.594, 2.268, 6.259], [10.159, 4.002, 5.647], [4.715, 6.122, 5.756], [6.066, 3.047, 6.561], [3.918, 6.236, 11.708], [5.804, 0.244, 10.22], [0.318, 7.854, 8.166], [0.245, 6.421, 8.94], [1.518, 10.028, 10.961], [8.157, 9.908, 6.632], [2.002, 1.154, 13.02], [4.162, 3.597, 8.619], [9.849, 2.578, 12.335], [4.828, 7.614, 11.824], [7.372, 3.883, 6.037], [3.384, 2.216, 8.22], [7.768, 0.681, 8.774], [3.17, 9.232, 7.524], [5.41, 7.195, 6.766], [3.972, 4.107, 10.092], [7.271, 5.501, 9.822], [1.274, 10.262, 12.569], [5.585, 6.609, 8.28], [2.811, 0.039, 6.631], [3.742, 1.15, 11.177], [9.612, 7.793, 7.046], [8.996, 4.578, 7.922], [4.389, 8.449, 6.834], [5.712, 3.369, 8.133], [4.068, 8.978, 11.344], [4.053, 0.156, 23.707], [7.584, 9.421, 15.265], [5.525, 0.158, 22.322], [3.046, 0.231, 19.951], [2.76, 8.914, 24.08], [8.045, 7.156, 22.128], [9.698, 0.566, 18.307], [9.402, 2.022, 20.204], [0.261, 5.344, 18.636], [8.049, 3.657, 22.129], [1.984, 8.943, 20.494], [4.053, 3.657, 23.71], [6.637, 5.41, 22.614], [6.884, 8.926, 20.407], [8.234, 7.821, 16.71], [5.52, 7.158, 22.32], [-0.046, 1.906, 24.13], [-0.046, 8.908, 24.133], [5.438, 2.099, 18.605], [9.374, 5.429, 20.192], [8.126, 3.719, 19.955], [9.475, 6.978, 18.112], [1.518, 5.356, 20.459], [2.8, 0.158, 22.122], [5.201, 8.906, 24.135], [1.547, 6.949, 18.545], [9.305, 3.657, 23.71], [9.418, 8.964, 20.016], [1.387, 5.411, 22.608], [4.066, 2.06, 20.228], [6.863, 5.528, 20.464], [7.402, 1.641, 17.786], [1.39, 1.909, 22.607], [0.269, 7.16, 22.317], [7.633, 6.682, 15.242], [6.64, 1.907, 22.615], [6.925, 7.103, 18.263], [6.882, 1.915, 20.379], [8.502, 0.31, 16.511], [8.296, 7.216, 19.998], [5.525, 3.658, 22.323], [6.458, 3.88, 18.629], [1.389, 8.91, 22.606], [0.274, 0.159, 22.317], [-0.048, 5.408, 24.133], [5.198, 5.408, 24.136], [3.214, 3.254, 15.428], [2.73, 3.561, 20.02], [9.303, 7.158, 23.71], [8.051, 0.151, 22.13], [7.534, 9.581, 17.978], [1.576, 1.758, 20.584], [9.059, 4.057, 18.048], [8.178, 0.162, 19.863], [2.798, 3.66, 22.126], [9.308, 0.155, 23.709], [8.011, 5.41, 24.084], [8.014, 1.91, 24.085], [2.787, 7.047, 20.053], [2.758, 5.413, 24.079], [0.961, 3.388, 18.859], [3.95, 5.19, 20.0], [6.638, 8.908, 22.613], [2.793, 7.167, 22.124], [0.272, 3.66, 22.318], [2.761, 1.91, 24.079], [4.05, 7.159, 23.708], [5.202, 1.907, 24.136], [5.613, 8.904, 18.513], [4.669, 7.466, 19.505], [8.011, 8.907, 24.086], [5.48, 5.664, 18.828], [3.307, 9.303, 18.319], [0.354, 1.742, 19.154], [5.13, 8.881, 16.535], [9.763, 9.182, 16.486], [-0.042, 7.0, 14.882], [2.392, 6.22, 14.31], [8.926, 1.971, 15.555], [1.547, 7.73, 14.615], [5.336, 2.039, 16.439], [7.716, 3.404, 16.486], [5.11, 0.192, 19.161], [4.524, 5.496, 17.051], [0.564, 9.002, 18.277], [0.719, 4.968, 14.601], [3.228, 4.359, 16.808], [2.116, 8.532, 16.07], [1.69, 0.696, 18.494], [3.642, 3.247, 18.151], [10.162, 10.504, 12.775], [1.592, 4.949, 16.909], [3.5, 9.48, 16.559], [7.504, 8.028, 13.646]]}, "run_times": ["melt and quench of 2 cells with the learned potential PET-MAD, 64 runs (166 atoms): 2,166 to 7,622 s each on 4 vCPUs (AMD EPYC, Intel Xeon).", "r²SCAN relaxation, 128 runs (166 atoms): 136 to 1,329 s each on 16 vCPUs (AMD EPYC, Intel Xeon).", "HSE06 single point, 4 runs (166 atoms): 404 to 640 s each on 16 vCPUs (AMD EPYC, Intel Xeon)."]}